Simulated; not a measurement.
{"formula": "Ca2HfZrO6", "space_group": "P2_1/c", "property": "point defect", "of": {"defect": "Al on Zr's site"}, "method": {"name": "r²SCAN supercell at one k-point, searched from several starting structures in PBEsol, corrected for its size, and set against HSE06's band edges", "program": "VASP 6.6.1, with our DFT code for the band edges and the permittivity, and pydefect 0.10.1 for the correction", "known_error": "Twenty-four acceptors' levels were 0.26 eV from measured ones on average, and mostly too deep, and localised holes were up to 0.8 eV too deep; formation energies were 0.5 eV off for Schottky and Frenkel pairs, nearly all in halides, and a like calculation of neutral oxygen vacancies was 0.8 eV off."}, "notes": ["Charges from +3 to −1 were calculated, in a supercell of 80 atoms whose images lie 11.1 Å apart. There, at one mean-value k-point, away from Γ, VASP relaxed 19 defect structures with PBEsol, and then, with r²SCAN, the best at each charge that the defect held. A relaxation stops, often at its first step in the second functional, once it is predicted to gain under 4 meV more in the first or 8 meV in the second, and that gain is counted. One that runs out of steps may have up to 50 meV left. The size correction (after Kumagai and Oba) uses a static permittivity of 27 to 45 by axis.", "The remaining notes are on the crystal's structure and ground state.", "The gap in r²SCAN is typically 20 to 30% too narrow, by our tests."], "caution": "Some of these results are doubtful; see the notes after them.", "values": {"host_band_gap_eV": 5.86, "stable_charges": null, "transition_levels": [{"charges": "+2/+1", "above_valence_band_eV": null, "below_conduction_band_eV": null}, {"charges": "+1/0", "above_valence_band_eV": null, "below_conduction_band_eV": null}, {"charges": "0/-1", "above_valence_band_eV": 1.25, "below_conduction_band_eV": 4.61, "kind": "hole localised at the defect"}], "formation_energy_with_fermi_level_at_valence_band_top_eV": {"+2": 0.22, "+1": null, "0": 1.95, "-1": 3.19}, "formation_energy_with_fermi_level_in_mid_gap_eV": 0.27, "growth_for_these_energies": {"favours_the_defect": "most", "chemical_potentials_from_elements_at_0_K_eV": {"Al": -6.75, "Zr": -9.29}, "in_equilibrium_with": ["O₂ gas at 1000 K and 1 bar", "solid CaZrO₃ from the Materials Project", "solid Ca₅Al₆O₁₄ from the Materials Project", "solid Ca₂ZrO₄ (structure by analogy)"]}, "unpaired_electrons": {"+2": 1, "+1": 0, "0": 1, "-1": 0}, "capture_of_a_carrier": {"charge_before": 0, "captures": "electron", "zero_phonon_line_eV": 4.61, "relaxation_energy_eV": 1.31, "mean_phonon_energy_meV": 55, "huang_rhys_factor": 23.7, "classical_barrier_to_nonradiative_capture_eV": 2.08, "emission_peak_if_radiative_eV": 3.3, "emission_width_at_300_K_eV": 0.71}}, "structure": {"cell": {"a": 5.567, "b": 5.753, "c": 9.737, "beta": 124.85}, "sites": [["Ca", "4e", 0.2367, 0.051, 0.7501], ["Hf", "2a", 0, 0, 0], ["Zr", "2d", 0.5, 0, 0.5], ["O", "4e", 0.1407, 0.2016, 0.4436], ["O", "4e", 0.2449, 0.6998, 0.444], ["O", "4e", 0.3549, 0.0401, 0.2489]], "relaxed_in": "r²SCAN", "starting_structure": "a calculated one from the Alexandria database"}, "ground_state": {"method": "r²SCAN", "program": "our DFT code", "energy_above_hull_meV_per_atom": 0, "magnetic_order": "none"}, "notes_on_the_results": {"notes": ["Aligned by the mean electrostatic potential, HSE06's valence-band top lies 0.73 eV below r²SCAN's, and its conduction-band bottom 0.33 eV above r²SCAN's, whose gap is 4.79 eV with the supercell's settings. These values leave out spin–orbit coupling, which narrows the ground state's gap by 0.03 eV. Unless it is said below, a deep level stays put while those edges move, so its depth changes by that edge's shift.", "The charges' crossing (+2/−1) lies 0.99 eV above the valence-band top. At the level (0/−1) the hole is localised on a single O (one with 1 Al, 2 Ca and 1 Hf neighbours). Its energy is taken from the orbital that it empties, in the distorted cell with that orbital filled, since r²SCAN would spread it out, and moves with the valence-band top from r²SCAN to HSE06.", "At a charge of −1, it has 6 O at 1.99 Å, where Zr had 6 O at 2.10 Å. At a charge of +2, with one unpaired electron and 81% of the atoms' spin on three O, it has 5 O at 1.78 to 2.02 Å, where Zr had 6 O at 2.10 Å (of which 1 O is now 2.44 Å away), and lies 0.5 Å off the site, and one O atom has moved 1.4 Å off its site, and two O have formed a bond of 1.44 Å. At a charge of 0 the defect has the localised hole. 68% of its orbital is on one O, with 14% on another O nearby. The first O's bond to Al, of 1.99 Å, shortens by 0.03 Å, its bond to Hf, of 2.07 Å, lengthens by 0.29 Å, and its 2 bonds to Ca, of 2.34 to 2.40 Å, lengthen by 0.09 Å.", "At a charge of +1 it or the atoms near it can rearrange, but the best such structure that was found misses being stable by 0.11 eV where it comes nearest: it has 6 O at 1.82 to 2.09 Å, where Zr had 6 O at 2.10 Å, and lies 0.3 Å off the site, and one O atom has moved 1.0 Å off its site, and two O have formed a bond of 1.54 Å.", "At a charge of 0 the defect can capture an electron from the conduction-band bottom, which frees 4.61 eV. The atoms then move, by 2.7 amu^½ Å in mass-weighted distance, and give 1.31 eV to phonons, so the emission peaks at 3.30 eV. Of that relaxation, 0.41 eV is the correction for the cell's size, mostly for the ions' polarisation beyond it. The motion and its forces are only those within the cell. By the forces that set off that motion, the phonons' mean energy is 55 meV, and so the Huang–Rhys factor is 24. That makes the band 0.63 eV wide at half its height in the cold, and 0.71 eV at 300 K. The two states' parabolas cross 2.1 eV up, which is the classical barrier to capture without light. Any error in HSE06's gap passes into these energies. Stiff modes rule the phonons' mean energy, so the Huang–Rhys factor is a lower bound. The electron is taken from its band's edge, though by this method it first traps itself in this crystal, by 0.20 eV, which would lower the zero-phonon line by as much. In our tests in GaN, this method's emission peaks were 0.15 to 0.9 eV too low.", "The closed shell at a charge of +1 came out unstable beside a stable open one, from whose structure it wasn't started. So a lower form or spin of it may have been missed, and its energy and levels aren't settled. By this method a hole also traps itself in the perfect crystal, by 0.66 eV, so no more than the rest of its depth binds it to the defect.", "These numbers aren't settled, and are only for information. The charges that came out stable are +2, 0 and −1. With the Fermi level at the valence-band top, the formation energy came out at 1.20 eV at a charge of +1. Counted from the valence-band top, the runs put the level (+2/0) at 0.86 eV.", "O₂ is taken as no richer than at 1000 K and 1 bar, and all else is at 0 K. With the Fermi level less than 2.66 eV below the conduction-band bottom its energy is below zero, so it would form until it had pushed the Fermi level back.", "Only the nearest neighbours are listed, so longer bonds may be left out. HSE06 often makes so wide a gap too narrow, by a few tenths of an eV or, in the widest, by over 2 eV, so levels may lie further from one edge or both than is given, and one just inside the true gap may be missed. The edges' error also passes into the formation energies of charged states, and of those with a shallow or localised carrier."]}, "run_times": {"this_property": ["Our DFT code, r²SCAN single point (20 atoms, 36 k-points): 16 s on 4 vCPUs (Intel Xeon).", "Our DFT code, HSE06 single point with band energies (20 atoms, 24 k-points, bands at 3 k-points): 71 s on 16 vCPUs (AMD EPYC).", "Our DFT code, r²SCAN single point with band energies (20 atoms, 72 k-points, bands at 4 k-points): 28 s on 4 vCPUs (Intel Xeon).", "Our DFT code, r²SCAN DFPT Γ-point phonons, permittivity and Born charges with their ground state (20 atoms, 36 k-points, further k-points of its own for the field's response): 61 s on 16 vCPUs (AMD EPYC).", "pydefect, finite-size charge corrections, 27 runs: 2 to 3 s each on 4 vCPUs (AMD EPYC), summing to 57 s.", "Its runs, timed or not, include those on the perfect crystal, and any on an element, but not those behind its hull of competing phases."]}}